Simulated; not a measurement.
{"guest": "Hf", "face": "RuAl(100)", "about": "Hf in place of Al, from the face inwards. That bears on whether it gathers at the face of a growing film of RuAl, or is buried in it. The face was cut from the crystal with a = 2.99 Å, with Al outermost.", "method": "Plane-wave PAW DFT in VASP 6.6.1, with its usual datasets at 450 eV. rev-vdW-DF2 made the structures, from the proposals of the learned potential PET-MAD. RPBE, BEEF-vdW and r²SCAN+rVV10 are single points on those, with all lengths scaled to each one's own lattice. The face is an ideal one, in a small cell with no other defect, and energies are electronic unless they say otherwise. The slab is Al40Ru32, 11.8 Å thick with its lowest 24 atoms held, in a cell of 0.72 nm² by 25.5 Å. Its k-mesh is 3×3 for structures and 4×4 shifted for energies, which are extrapolated from a Gaussian smearing of 0.2 eV, and have a dipole correction. The slab's runs have no spin, and each state was tested for a magnet from one start in rev-vdW-DF2. Against rev-vdW-DF2's, lengths are +1.0% in RPBE, +0.6% in BEEF-vdW, -0.4% in r²SCAN+rVV10. The guest is counted from solid Hf, and the atom that it replaces from solid Al, which needn't be in equilibrium with this compound.", "search": "One Al atom was replaced in each of 3 of its planes. At each site, PET-MAD relaxed 32 starts up to 1.5 Å off the site, and DFT the lowest one or two that stayed within 2.4 Å of it and left the other atoms on theirs. Any structure in which whole planes of the film had slid was set aside, even if lower, since these values are for the unfaulted film. The guest may be lower between the atoms, on top of the face, or where a neighbour has filled the site, none of which is sought here, and nor is any barrier.", "known_errors": ["Our check against measurements, mostly quoted ones, had only lone atoms in pure metals, with no halogen and only two on a lattice site. It added the interstitials' zero-point energies. For the deepest H's energy against the enthalpy of solution in the bulk, in 14 cases (H), rev-vdW-DF2 was off by a mean 0.11 eV (24% of their mean size), and by 21% in the changes between them, which met our mark. The first figure is 42% in RPBE, 52% in BEEF-vdW and 23% in r²SCAN+rVV10. For the face's state against the deepest, beside the enthalpy of segregation, in 15 cases (C, S, Si and H), rev-vdW-DF2 was off by a mean 0.29 eV (23% of their mean size), and by 56% in the changes between them, which missed our mark. The first figure is 25% in RPBE, 25% in BEEF-vdW and 30% in r²SCAN+rVV10. Those on a lattice site were off by 0.70 eV (50%) and 0.75 eV (79%), against measurements that we had marked beforehand as weak.", "In random samples, the differences between a case's states and tops moved by a mean 0.01 eV (1% of their mean size) and at most 0.10 eV, in 174 cases, with two more k-points each way in rev-vdW-DF2. Lone atoms' formation energies then moved by a mean 0.01 eV (1% of their mean size) and at most 0.14 eV, in 171 cases. The Bader charges' grid wasn't tested.", "Our DFT code, a second code with its own datasets, differed on the energies between states and tops by a mean 0.02 eV (1% of their mean size) and at most 0.14 eV, in 122 cases, and in r²SCAN+rVV10 by a mean 0.02 eV (1% of their mean size) and at most 0.15 eV, in 122 cases. It didn't repeat the formation energies.", "On lattice sites, a larger slab moved those differences in rev-vdW-DF2 by a mean 0.11 eV (13% of their mean size) and at most 0.53 eV, in 18 cases, and the formation energies by a mean 0.09 eV (5% of their mean size) and at most 0.59 eV, in 20 cases.", "Between the atoms, a larger slab moved those differences in rev-vdW-DF2 by a mean 0.08 eV (4% of their mean size) and at most 0.37 eV, in 9 cases, and the formation energies by a mean 0.05 eV (4% of their mean size) and at most 0.20 eV, in 9 cases.", "With three times the starts, on the same potential, 1 of 119 states and 1 of 15 tops were new or over 0.05 eV lower."], "sites": [{"site_under_the_outermost_atoms_Å": 0.0, "the_guest_lies": "in the site", "formation_energy_eV": {"rev-vdW-DF2": -0.06, "RPBE": -0.12, "BEEF-vdW": -0.05, "r²SCAN+rVV10": -0.04, "range": "0.08 eV, of values near zero", "signs": "agree"}, "energy_over_that_at_5.8_Å_eV": {"rev-vdW-DF2": 0.38, "RPBE": 0.26, "BEEF-vdW": 0.33, "r²SCAN+rVV10": 0.43, "range": "0.17 eV, 49% of their mean size", "signs": "agree"}, "in_rev-vdW-DF2": {"move_off_the_site_Å": 0.23, "height_over_the_clean_face's_outermost_atoms_Å": 0.23, "nearest_neighbours_Å": {"Ru": [2.56, 2.56, 2.56, 2.57], "Al": [3.02, 3.06, 3.06, 3.06, 3.06]}, "bader_charge_e": 1.17, "largest_move_of_a_film_atom_Å": 0.07, "it_and_its_neighbours_Å": "Hf 0.00 0.00 0.23; Ru 2.11 0.00 -1.22; Ru 0.00 2.12 -1.22; Ru 0.00 -2.12 -1.22; Ru -2.12 0.00 -1.22; Al 0.00 0.00 -2.79; Al 2.16 -2.16 0.03; Al 2.16 2.16 0.03; Al -2.16 2.16 0.03; Al -2.16 -2.16 0.03"}}, {"site_under_the_outermost_atoms_Å": 2.8, "the_guest_lies": "in the site", "formation_energy_eV": {"rev-vdW-DF2": -0.33, "RPBE": -0.26, "BEEF-vdW": -0.25, "r²SCAN+rVV10": -0.29, "range": "0.08 eV, 28% of their mean size", "signs": "agree"}, "energy_over_that_at_5.8_Å_eV": {"rev-vdW-DF2": 0.12, "RPBE": 0.11, "BEEF-vdW": 0.13, "r²SCAN+rVV10": 0.18, "range": "0.07 eV, 52% of their mean size", "signs": "agree"}, "in_rev-vdW-DF2": {"move_off_the_site_Å": 0.0, "height_over_the_clean_face's_outermost_atoms_Å": -2.82, "nearest_neighbours_Å": {"Ru": [2.64, 2.64, 2.64, 2.64, 2.71, 2.71, 2.71, 2.71], "Al": [2.92, 2.97, 3.0, 3.0, 3.0, 3.0]}, "bader_charge_e": 1.43, "largest_move_of_a_film_atom_Å": 0.11, "it_and_its_neighbours_Å": "Hf 0.00 0.00 -2.82; Ru 0.00 -2.18 -4.32; Ru 2.18 0.00 -4.32; Ru -2.18 0.00 -4.32; Ru 0.00 2.18 -4.32; Ru 0.00 2.14 -1.16; Ru -2.14 0.00 -1.16; Ru 2.15 0.00 -1.16; Ru 0.00 -2.15 -1.16; Al 0.00 0.00 0.10; Al 0.00 0.00 -5.79; Al 2.12 2.12 -2.78; Al -2.12 2.12 -2.78; Al 2.12 -2.12 -2.78; Al -2.12 -2.12 -2.78"}}, {"site_under_the_outermost_atoms_Å": 5.8, "the_guest_lies": "in the site", "formation_energy_eV": {"rev-vdW-DF2": -0.45, "RPBE": -0.38, "BEEF-vdW": -0.38, "r²SCAN+rVV10": -0.47, "range": "0.09 eV, 21% of their mean size", "signs": "agree"}, "in_rev-vdW-DF2": {"move_off_the_site_Å": 0.04, "height_over_the_clean_face's_outermost_atoms_Å": -5.75, "nearest_neighbours_Å": {"Ru": [2.66, 2.66, 2.66, 2.66, 2.66, 2.66, 2.66, 2.66], "Al": [3.0, 3.0, 3.0, 3.0, 3.01, 3.02]}, "bader_charge_e": 1.42, "largest_move_of_a_film_atom_Å": 0.11, "it_and_its_neighbours_Å": "Hf 0.00 0.00 -5.75; Ru 2.16 0.00 -7.30; Ru 0.00 2.17 -7.30; Ru -2.17 0.00 -7.30; Ru 0.00 -2.17 -7.30; Ru 0.00 -2.17 -4.20; Ru -2.17 0.00 -4.20; Ru 0.00 2.17 -4.20; Ru 2.17 0.00 -4.20; Al 2.12 2.12 -5.75; Al -2.12 2.12 -5.75; Al -2.12 -2.12 -5.75; Al 2.12 -2.12 -5.75; Al 0.00 0.00 -2.75; Al 0.00 0.00 -8.78"}}], "run_times": ["rev-vdW-DF2 single points on a crystal at several volumes in VASP, 3 runs (1 to 2 atoms): 280 to 379 s each on 16 vCPUs (AMD EPYC, Intel Xeon).", "RPBE single points on a crystal at several volumes in VASP, 3 runs (1 to 2 atoms): 19 to 37 s each on 16 vCPUs (AMD EPYC).", "BEEF-vdW single points on a crystal at several volumes in VASP, 3 runs (1 to 2 atoms): 347 to 448 s each on 16 vCPUs (AMD EPYC).", "r²SCAN+rVV10 single points on a crystal at several volumes in VASP, 3 runs (1 to 2 atoms): 96 to 334 s each on 16 vCPUs (AMD EPYC, Intel Xeon).", "a search with the learned potential PET-MAD, 4 runs (72 atoms): 42 to 64 s each on 16 vCPUs (AMD EPYC).", "rev-vdW-DF2 relaxation of a slab in VASP, with the learned potential PET-MAD choosing the steps, 5 runs (72 atoms): 822 to 1,344 s each on 16 vCPUs (AMD EPYC, Intel Xeon).", "rev-vdW-DF2 single point on a slab in VASP, with Bader's charges by critic2, 4 runs (72 atoms): 456 to 823 s each on 16 vCPUs (AMD EPYC, Intel Xeon).", "RPBE, BEEF-vdW and r²SCAN+rVV10 single points on a slab in VASP, 4 runs (72 atoms): 2,734 to 3,180 s each on 16 vCPUs (AMD EPYC, Intel Xeon).", "rev-vdW-DF2 test for spin in VASP, 4 runs (72 atoms): 1,512 to 2,403 s each on 16 vCPUs (AMD EPYC, Intel Xeon)."]}